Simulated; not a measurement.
{"formula": "La8Co2Ir", "space_group": "C2/m", "property": "Bader charges", "method": {"name": "r²SCAN, with Bader's analysis of the density", "program": "our DFT code", "known_error": "In our tests on over 100 crystals, our DFT code's and VASP's mean charges of an element differed by 0.01 e in the median, and by about 0.3 e at most, in perchlorates, where our DFT code's match a calculation with all the electrons."}, "notes": ["Sites are numbered by element in the order of the structure's list, and are given only where an element's atoms differ by 0.05 e or more.", "A Bader charge is not an oxidation state: in a salt it's usually smaller, and in an alloy it also counts how the atoms share the space.", "Our own script averages the atoms' charges, and gives any maximum of the density on a bond between two like atoms of a non-metal or metalloid to those atoms.", "Electrons between the atoms, as in an electride, count as an atom's unless the density has a maximum there.", "The values leave out spin–orbit coupling.", "The remaining notes are on the crystal's structure and ground state.", "r²SCAN puts the magnetic metals Cr, Fe and Co too low in energy beside many of their compounds, so one that has been made can seem unstable, most of all where that element is among its competing phases."], "caution": "The crystal's structure or ground state is in some doubt; see the notes after the results.", "values": {"mean_charges_e": {"La": 0.66, "Co": -1.64, "Ir": -1.99}, "charges_of_unlike_sites_e": {"La1": 0.32, "La2": 0.93, "La3": 0.46, "La4": 0.93}, "mean_basin_volumes_Å3": {"La": 32.7, "Co": 26.3, "Ir": 32.6}}, "structure": {"cell": {"a": 19.387, "b": 3.936, "c": 9.101, "beta": 93.13}, "sites": [["La", "4i", 0.1052, 0, 0.552], ["La", "4i", 0.1523, 0, 0.9549], ["La", "4i", 0.2725, 0, 0.6675], ["La", "4i", 0.488, 0, 0.7861], ["Co", "4i", 0.3368, 0, 0.2806], ["Ir", "2a", 0, 0, 0]], "relaxed_in": "r²SCAN", "starting_structure": "a calculated one from the Alexandria database"}, "ground_state": {"method": "r²SCAN", "program": "our DFT code", "energy_above_hull_meV_per_atom": 82, "magnetic_order": "antiferromagnetic", "kind_of_order_is_decided_in_this_method": false}, "notes_on_the_results": {"notes": ["The remaining notes are on the crystal's structure and ground state.", "The magnetic order is undecided, since the lowest states are too close to rank with confidence. DFT often gives a metal weak moments that the real one lacks, so this one's may not be real."]}, "run_times": {"this_property": ["Our DFT code, r²SCAN single point with Bader charges, 2 runs (22 atoms, 160 k-points, spin-polarised): 5.0 to 9.7 min each on 16 vCPUs (AMD EPYC)."]}}